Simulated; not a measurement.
{"formula": "GaMo4S8", "space_group": "R3m", "property": "pair of antisites", "of": {"defect": "Ga and Mo on each other's sites", "charge": 0}, "method": {"name": "r²SCAN supercell, relaxed in a fixed cell", "program": "dft", "known_error": "It wasn't checked against measurement; in our tests larger cells changed it by up to 0.52 eV, and may change it by more where the two atoms aren't neighbours or leave their sites."}, "notes": ["Two nearby atoms of unlike elements, from among Ga and Mo, were exchanged in a ferromagnetic supercell of 78 atoms that repeats every 11.9 Å, and all atoms were relaxed in the fixed cell.", "Only the neutral defect was calculated, though in a crystal with a gap a charged one may cost less.", "An element's sites are numbered in the order in which the structure lists them.", "The remaining notes are on the crystal's structure and ground state.", "r²SCAN can choose the wrong magnetic order, or give one to a crystal that really has none."], "caution": "The crystal's structure or ground state is in some doubt; see the notes after the results.", "structure": {"cell": {"a": 6.962, "c": 16.763}, "sites": [["Ga", "3a", 0, 0, 0], ["Mo", "3a", 0, 0, 0.4031], ["Mo", "9b", 0.1959, 0.8041, 0.2012], ["S", "3a", 0, 0, 0.1365], ["S", "3a", 0, 0, 0.6323], ["S", "9b", 0.1793, 0.8207, 0.4583], ["S", "9b", 0.1803, 0.8197, 0.9572]], "relaxed_in": "r²SCAN", "starting_structure": "a calculated one from the Materials Project"}, "values": {"energy_to_exchange_two_nearby_atoms_eV": 3.19}, "ground_state": {"method": "r²SCAN", "program": "dft", "energy_above_hull_meV_per_atom": 0, "magnetic_order": "ferromagnetic", "kind_of_order_is_decided_in_this_method": false}, "notes_on_the_results": {"notes": ["The cheapest pair is Ga–Mo2 (4.14 Å), whose exchange takes 3.19 eV.", "The mean distance to the atoms that were nearest to each site goes from 2.29 to 2.31 Å with Mo on Ga's site (4 S) and from 2.40 to 2.43 Å with Ga on Mo2's site (4 S). The distances that shorten by 0.4 Å or more, to under 3.6 Å, are 1 S–S from 3.63 to 3.22 Å and 1 S–S from 3.74 to 3.26 Å. One Ga atom moves by 0.6 Å.", "The exchanged atoms' moments: Mo +1.2 μB, against +0.2 on its own site. Each is counted in a sphere whose size follows the atom's shortest bond, so part of a change can come from that. The crystal's gap in r²SCAN is 0.32 eV, and the swap leaves 1.0 electrons in it, about 0.2 eV above the valence band.", "A learned potential (PET-OMat) gave DFT its first guesses, and found no other low minimum by pushing the atoms around this pair, leaving aside any in which it goes back. Also relaxed: Ga–Mo2 (4.12 Å), 0.02 eV higher; Ga–Mo1 (4.19 Å), 0.28 eV higher.", "The remaining notes are on the crystal's structure and ground state.", "The magnetic order is undecided, since the lowest states are too close to rank with confidence.", "The gap depends on the order: in r²SCAN and on the same k-points, another state, with opposed spins and no net moment, has a gap that is 0.11 eV wider.", "In r²SCAN, a gap as narrow as this crystal's is often half the real one, or less."]}, "run_times": {"this_property": ["The learned potential PET-OMat, relaxations of a supercell with an antisite pair (78 atoms, 3 defect positions): 49 s on 16 vCPUs (AMD EPYC).", "r²SCAN relaxation in a fixed cell, 4 runs (78 atoms, 8 k-points, spin-polarised): from 2.7 min (10 steps) to 4.7 min (12 steps) on 16 vCPUs (AMD EPYC), summing to 14 min.", "r²SCAN single point, 8 runs (78 atoms, spin-polarised): from 65 s (8 k-points) to 5.4 min (36 k-points) on 16 vCPUs (AMD EPYC), summing to 16 min.", "r²SCAN single point, 2 runs (13 atoms, spin-polarised): 26 s (48 k-points) and 64 s (216 k-points) on 4 vCPUs (AMD EPYC).", "Together these used 8.3 vCPU-hours.", "Its runs, timed or not, include those on the perfect crystal."]}}